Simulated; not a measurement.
{"formula": "LaNi4Ge2", "space_group": "I4/mcm", "property": "relaxed structure and formation energy", "method": {"name": "r²SCAN", "program": "dft", "known_error": "On alloys and other crystals with few anions or none in our tests, it missed measured formation enthalpies by 0.05 eV per atom and volumes by 1.5% on average. Its competing phases and elements may have used any of our builds. Put on one zero, their energies agreed within 0.13 meV per atom in nine of ten, but about one magnetic run in fifty ended in another state."}, "notes": ["A learned potential took the relaxation's first steps, and DFT finished it. No distortion of lower symmetry was looked for, except any that an order of spins or orbitals brings, so the crystal may be unstable against one.", "The hull is built from a list of measured and predicted phases of these elements, in the same method. Most of those were relaxed by a learned potential and then loosely by DFT, which in a few left the potential's cell as it was.", "In our tests the cohesive energies of 22 transition metals missed by 0.4 eV per atom on average, and a compound carries its elements' errors in proportion.", "The states at the Fermi level are averaged over about 0.1 eV.", "The formation energy is relative to double hcp La, ferromagnetic fcc Ni and diamond Ge.", "Our list of phases has no other structure of this formula, so none was compared."], "values": {"formation_energy_eV_per_atom": -0.462, "energy_above_hull_meV_per_atom": 49, "cohesive_energy_eV_per_atom": 4.79, "band_gap_eV": 0.0, "states_at_fermi_level_per_eV_per_atom": 0.55, "unenhanced_sommerfeld_coefficient_mJ_per_K2_per_mol_of_atoms": 1.3, "density_g_per_cm3": 8.41, "volume_Å3_per_atom": 14.64, "magnetic_order": "none", "dimensions_of_bonding": 3, "is_polar": false, "nearest_neighbours_Å": {"Ni–Ni": 2.38, "Ni–Ge": 2.45, "La–Ni": 2.95}, "neighbours": {"La": "8 Ni at 2.95 Å, 8 Ge at 3.36 Å and 2 La at 3.72 Å", "Ni": "5 Ni at 2.38 to 2.92 Å, 4 Ge (1 at 2.45, 2 at 2.51 and 1 at 2.54 Å) and 2 La at 2.95 Å", "Ge": "8 Ni (2 at 2.45, 4 at 2.51 and 2 at 2.54 Å), 1 Ge at 3.30 Å and 4 La at 3.36 Å"}, "lowest_mixture_of_other_formulas": [{"formula": "LaNi5Ge3", "space_group": "Cmcm", "share_of_atoms": 0.514, "formation_energy_eV_per_atom": -0.518, "structure_is_from": "Alexandria"}, {"formula": "LaNi4Ge", "space_group": "Cmmm", "share_of_atoms": 0.343, "formation_energy_eV_per_atom": -0.419, "structure_is_by_analogy": true}, {"formula": "LaNi2Ge2", "space_group": "I4/mmm", "share_of_atoms": 0.143, "formation_energy_eV_per_atom": -0.701, "structure_is_from": "the Materials Project"}], "energy_above_that_mixture_meV_per_atom": 49}, "structure": {"cell": {"a": 7.421, "c": 7.443}, "sites": [["La", "4a", 0, 0, 0.25], ["Ni", "16l", 0.1392, 0.6392, 0.1601], ["Ge", "8h", 0.3426, 0.8426, 0]], "relaxed_in": "r²SCAN", "before_relaxation": {"source": "a guess, made by putting other elements into another crystal's structure, and relaxing or resizing it with learned potentials", "space_group": "I4/mcm", "cell": {"a": 7.442, "c": 7.393}, "sites": [["La", "4a", 0, 0, 0.25], ["Ni", "16l", 0.141, 0.641, 0.1616], ["Ge", "8h", 0.3443, 0.8443, 0]]}}, "notes_on_the_results": {"notes": ["The relaxed crystal is itself among the listed phases, one built by analogy with a form of LaNi₄Sn₂.", "No lower state came from starting with parallel or opposed spins."]}, "run_times": {"relaxation_and_ground_state": ["The learned potential PET-OMat, first guess at the structure, which DFT may not use (14 atoms): 6 s on 4 vCPUs (AMD EPYC).", "r²SCAN single point, 8 runs (14 atoms): from 17 s (192 k-points, light settings) to 54 s (192 k-points, spin-polarised, light settings) on 4 vCPUs (Intel Xeon), summing to 4.0 min.", "r²SCAN single point, 3 runs (spin-polarised, light settings): from 15 s to 21 s (both of those: 14 atoms, 192 k-points) on 16 vCPUs (Intel Xeon), summing to 54 s.", "r²SCAN relaxation (14 atoms, 192 k-points, 6 steps): 8 s on 16 vCPUs (Intel Xeon).", "r²SCAN single point with band energies (14 atoms, 6×6×6 k-mesh, bands at 106 k-points): 14 s on 16 vCPUs (Intel Xeon).", "Together these used 37 vCPU-minutes."]}}